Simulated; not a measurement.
{"formula": "In3Ga", "space_group": "Cmcm", "property": "optical response and colour of a metal", "method": {"name": "r²SCAN", "program": "dft", "known_error": "In our tests on 21 metals, its reflectance near 633 nm missed the measured one by 4 percentage points in the median, but by 19 to 28 in copper, TiN and AuAl₂, and in an earlier test by 38 in VN."}, "notes": ["The spectrum is that of independent particles, without local fields or spin–orbit coupling. The free electrons' damping isn't calculated, but taken as 0.1 eV. The transitions between bands are smeared by 0.1 eV, and their lifetimes, which would smooth peaks and dips, are left out.", "A reflectance is a flat surface's at normal incidence, and the colour is that of its mirror reflection in daylight. They and ε are means over polarisations. The film is free-standing and has that mean ε, and the sunlight is AM1.5G. The sphere is far smaller than the wavelength, and a value for a range is a mean over photon energy.", "The lowest plasmon is taken as the first energy at which ε₁ rises through zero with an ε₂ under 2, or under 5 if that zero is sharp. The strongest peak of energy loss can lie far higher. Over 8 eV ε₁ often grazes zero, so the plasmon can be many eV wide, and another zero could have counted. Its energy hasn't been tested against measurement."], "values": {"unscreened_plasma_energy_of_free_electrons_eV": 8.66, "least_unscreened_plasma_energy_over_polarisations_eV": 8.48, "polarisation_of_plasmon_and_onset": "none, as they are those of the mean ε", "lowest_plasmon_eV": 11.54, "interband_onset_eV": null, "reflectance_percent": {"450 nm": 91, "550 nm": 90, "633 nm": 90, "650 nm": 90}, "permittivity_at_633_nm": {"ε1": -45, "ε2": 17}, "interband_ε2": {"0.5 eV": 202, "0.75 eV": 111, "1 eV": 75, "1.25 eV": 53, "1.5 eV": 35, "2 eV": 15, "3 eV": 4.4, "5 eV": 1.1}, "plasmonic_quality_−ε1/ε2_at_633_nm": 2.6, "colour_CIELAB": {"L*": 96, "a*": 0, "b*": 0, "C*": 0}, "sunlight_absorbed_by_an_opaque_piece_percent": 10, "daylight_through_a_10_nm_film_percent": 13, "width_of_hyperbolic_range_eV": 0.0, "absorption_of_a_small_sphere_in_water_um2_per_um3": {"400 to 700 nm": 3.2, "700 to 1350 nm": 0.9}, "mean_interband_ε2_from_800_to_2500_nm": 85}, "structure": {"cell": {"a": 3.445, "b": 13.028, "c": 8.651}, "sites": [["In", "4c", 0, 0.0408, 0.25], ["In", "8f", 0, 0.3721, 0.0507], ["Ga", "4c", 0, 0.7371, 0.25]], "relaxed_in": "r²SCAN", "starting_structure": "a calculated one from the Alexandria database"}, "ground_state": {"method": "r²SCAN", "program": "dft", "energy_above_hull_meV_per_atom": 62, "magnetic_order": "none"}, "notes_on_the_results": {"notes": ["The free electrons' plasma energy is 8.66 eV (8.5 along a, 8.8 along b and 8.7 along c). With the transitions between bands, the lowest plasmon lies at 11.54 eV, where the mean ε₁ rises through zero and ε₂, with the free electrons' part, is 0.09.", "The mean ε₂ of the transitions between bands is already over 1 at 0.3 eV, the lowest energy that is looked at, so no onset is given. A clear window, in which it stays under 1 just above the plasmon, is looked for only where the plasmon lies under 5 eV.", "The absorption of a small sphere of it in water has no strong, clear peak between 0.5 and 5 eV, but rises to 62 μm² per μm³ by 5 eV. The sphere's plasmon needs ε₁ near −3.5 and a small ε₂."]}, "run_times": {"this_property": ["r²SCAN single point with independent-particle optics (8 atoms, 320 k-points, 160-point k-mesh for the optics, 110 bands, k·p interpolation between the k-points): 91 s on 4 vCPUs (AMD EPYC)."]}}